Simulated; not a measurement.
{"formula": "LaRh3Pd2", "space_group": "P6/mmm", "property": "optical response and colour of a metal", "method": {"name": "r²SCAN", "program": "dft", "known_error": "In our tests on 21 metals, its reflectance near 633 nm missed the measured one by 4 percentage points in the median, but by 19 to 28 in copper, TiN and AuAl₂, and in an earlier test by 38 in VN."}, "notes": ["The spectrum is that of independent particles, without local fields or spin–orbit coupling. The free electrons' damping isn't calculated, but taken as 0.1 eV. The transitions between bands are smeared by 0.1 eV, and their lifetimes, which would smooth peaks and dips, are left out.", "A reflectance is a flat surface's at normal incidence, and the colour is that of its mirror reflection in daylight. They and ε are means over polarisations. The film is free-standing and has that mean ε, and the sunlight is AM1.5G. The sphere is far smaller than the wavelength, and a value for a range is a mean over photon energy.", "These are the figures of the magnetic order that is given, and can change much with that order. The plasma energy and colour can be far off if the moments are false. r²SCAN misplaces the f levels of La, so the transitions from or to them are unreliable.", "The lowest plasmon is taken as the first energy at which ε₁ rises through zero with an ε₂ under 2, or under 5 if that zero is sharp. The strongest peak of energy loss can lie far higher. Over 8 eV ε₁ often grazes zero, so the plasmon can be many eV wide, and another zero could have counted. Its energy hasn't been tested against measurement."], "caution": "The crystal's structure or ground state is in some doubt; see the notes after the results.", "structure": {"cell": {"a": 5.3, "c": 4.362}, "sites": [["La", "1a", 0, 0, 0], ["Rh", "3g", 0.5, 0, 0.5], ["Pd", "2c", "1/3", "2/3", 0]], "relaxed_in": "r²SCAN", "starting_structure": "a calculated one from the Alexandria database"}, "values": {"unscreened_plasma_energy_of_free_electrons_eV": 4.64, "least_unscreened_plasma_energy_over_polarisations_eV": 4.29, "polarisation_of_plasmon_and_onset": "across c", "lowest_plasmon_eV": 9.81, "interband_onset_eV": null, "reflectance_percent": {"450 nm": 60, "550 nm": 64, "633 nm": 66, "650 nm": 66}, "permittivity_at_633_nm": {"ε1": -11, "ε2": 23}, "interband_ε2": {"0.5 eV": 106, "0.75 eV": 55, "1 eV": 38, "1.25 eV": 37, "1.5 eV": 34, "2 eV": 22, "3 eV": 12, "5 eV": 7.2}, "plasmonic_quality_−ε1/ε2_at_633_nm": 0.49, "colour_CIELAB": {"L*": 84, "a*": 0, "b*": 4, "C*": 4}, "sunlight_absorbed_by_an_opaque_piece_percent": 32, "daylight_through_a_10_nm_film_percent": 20, "width_of_hyperbolic_range_eV": 0.0, "absorption_of_a_small_sphere_in_water_um2_per_um3": {"400 to 700 nm": 15, "700 to 1350 nm": 3.8}, "mean_interband_ε2_from_800_to_2500_nm": 48}, "ground_state": {"method": "r²SCAN", "program": "dft", "energy_above_hull_meV_per_atom": 62, "magnetic_order": "antiferromagnetic", "kind_of_order_is_decided_in_this_method": false}, "notes_on_the_results": {"notes": ["The free electrons' plasma energy is 4.64 eV (4.8 across c and 4.3 along c). The plasmon is given for light polarised across c, where the crystal conducts best. With the transitions between bands, the lowest plasmon lies at 9.81 eV, where that polarisation's ε₁ rises through zero and ε₂, with the free electrons' part, is 0.97.", "For light polarised across c, the ε₂ of the transitions between bands is already over 1 at 0.3 eV, the lowest energy that is looked at, so no onset is given. A clear window, in which it stays under 1 just above the plasmon, is looked for only where the plasmon lies under 5 eV.", "At 633 nm, depending on the polarisation, it reflects 64% across c and 71% along c, a contrast of 8 points by the unrounded values.", "The absorption of a small sphere of it in water has no strong, clear peak between 0.5 and 5 eV, but rises to 74 μm² per μm³ by 5 eV. The sphere's plasmon needs ε₁ near −3.5 and a small ε₂.", "The remaining notes are on the crystal's structure and ground state.", "The magnetic order is undecided, since the lowest states are too close to rank with confidence. Only some starts reach its moments, and DFT often gives such a metal moments that the real one lacks, so this one's may not be real."]}, "run_times": {"this_property": ["r²SCAN single point with independent-particle optics (12 atoms, 600 k-points, 238 bands, k·p interpolation between the k-points, spin-polarised): 2.4 min on 16 vCPUs (AMD EPYC)."]}}